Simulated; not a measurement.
{"formula": "Ni5MnO4(BO3)2", "space_group": "Pmc2_1", "property": "magnetic moments under pressure", "method": {"name": "r²SCAN+U (U = 2.4 eV on Ni and 1.7 eV on Mn), from cells of slightly less and more volume with the shape and atoms relaxed, at 0 K", "program": "dft", "known_error": "In our tests of r²SCAN on three strongly magnetic metals, the net moment's fall with pressure was within 12% of the measured one in two of them, but three times too small in YFe₂, and in 29 crystals whose d ln m/d ln V was 1 or more, another meta-GGA found no magnetic order in half, and typically differed by a factor of two in the rest."}, "notes": ["The remaining notes are on the crystal's structure and ground state.", "r²SCAN+U can choose the wrong magnetic order, or give one to a crystal that really has none."], "caution": "Some of these results are doubtful; see the notes after them.", "values": {"log_moment_slope_with_log_volume": 0.26, "hydrostatic_bulk_modulus_GPa": 188}, "structure": {"cell": {"a": 2.959, "b": 9.141, "c": 12.315}, "sites": [["Ni", "2a", 0, 0.2441, 0], ["Ni", "2a", 0, 0.2456, 0.2782], ["Ni", "2a", 0, 0.2477, 0.5613], ["Ni", "2b", 0.5, 0.0093, 0.1656], ["Ni", "2b", 0.5, 0.2451, 0.779], ["Mn", "2b", 0.5, 0.4911, 0.3946], ["B", "2b", 0.5, 0.0265, 0.419], ["B", "2b", 0.5, 0.4761, 0.1412], ["O", "2a", 0, 0.1349, 0.7013], ["O", "2a", 0, 0.141, 0.137], ["O", "2a", 0, 0.3621, 0.4228], ["O", "2a", 0, 0.3702, 0.8591], ["O", "2b", 0.5, 0.1016, 0.3224], ["O", "2b", 0.5, 0.1009, 0.5158], ["O", "2b", 0.5, 0.1255, 0.9198], ["O", "2b", 0.5, 0.3741, 0.6398], ["O", "2b", 0.5, 0.399, 0.0446], ["O", "2b", 0.5, 0.3991, 0.2375]], "relaxed_in": "r²SCAN+U (U = 2.4 eV on Ni and 1.7 eV on Mn)", "starting_structure": "a calculated one from the Materials Project"}, "ground_state": {"method": "r²SCAN+U", "program": "dft", "energy_above_hull_meV_per_atom": 3, "magnetic_order": "ferrimagnetic", "kind_of_order_is_decided_in_this_method": false}, "notes_on_the_results": {"notes": ["With 2% less and more volume (steps of 0.02 in ln V), and the shape and atoms relaxed, in the same magnetic order, the pressure changes by +3.94 and −3.59 GPa, which is a bulk modulus of 188 GPa. Each 1% of volume changes a by 0.46%, b by 0.28% and c by 0.26%.", "The integral of the spin density's size, which is 0.74 μB per atom, changes by −0.51% when squeezed and by +0.53% when stretched, so d ln m/d ln V is 0.26. The net moment doesn't change.", "Its elastic constants didn't settle whether the structure is mechanically stable, and these results are for it with its symmetry kept.", "The remaining notes are on the crystal's structure and ground state.", "The magnetic order is undecided, since the lowest states are too close to rank with confidence.", "The ground state's Fermi level lies about 1.7 eV below a gap of about 0.7 eV, with 4 holes between them for every 36 atoms.", "The crystal comes out as a metal with its U, which suits insulators: a U favours moments, and an order of charges or orbitals that would open a gap can be missed."]}, "run_times": {"this_property": ["r²SCAN+U relaxation in a fixed cell, 6 runs (36 atoms, 264 k-points, spin-polarised): from 4.8 min (3 steps) to 9.8 min (5 steps) on 16 vCPUs (Intel Xeon), summing to 42 min."]}}